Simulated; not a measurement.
{"formula": "Y2Ti4Al3N3", "space_group": "C2/c", "property": "electric field gradients and quadrupole couplings", "method": {"name": "r²SCAN", "program": "dft", "known_error": "In our tests on 74 crystals, 83 quadrupole couplings of various elements lay typically 10% from the measured ones, and within 25% four times in five, though small ones can be far off."}, "notes": ["The gradients are for atoms at rest. Vzz is the tensor's principal value of largest size. A coupling is the size of eQVzz/h, for the isotope's tabulated quadrupole moment Q (Stone, IAEA, INDC(NDS)-0833, 2021). A site's number counts its element's sites in the structure's order."], "caution": "Some of these results are doubtful; see the notes after them.", "structure": {"cell": {"a": 9.481, "b": 5.471, "c": 14.098, "beta": 102.97}, "sites": [["Y", "8f", 0.0431, 0.0809, 0.887], ["Ti", "8f", 0.1082, 0.4078, 0.075], ["Ti", "8f", 0.2296, 0.4206, 0.425], ["Al", "4e", 0, 0.4272, 0.25], ["Al", "8f", 0.2453, 0.1614, 0.2506], ["N", "4c", 0.25, 0.25, 0], ["N", "8f", 0.0868, 0.2606, 0.4999]], "relaxed_in": "r²SCAN", "starting_structure": "a calculated one from the Open Quantum Materials Database"}, "values": {"sites": {"Y": {"Vzz_1e21_V_per_m2": 3.5, "asymmetry": 0.51}, "Ti1": {"Vzz_1e21_V_per_m2": 1.81, "asymmetry": 0.6, "isotope": "49Ti", "quadrupole_coupling_size_MHz": 10.8, "highest_NQR_line_MHz": 2.23}, "Ti2": {"Vzz_1e21_V_per_m2": 1.89, "asymmetry": 0.59, "isotope": "49Ti", "quadrupole_coupling_size_MHz": 11.3, "highest_NQR_line_MHz": 2.33}, "Al1": {"Vzz_1e21_V_per_m2": -2.8, "asymmetry": 0.02, "Vzz_axis": "at 90° to its shortest bond (to Al)", "isotope": "27Al", "quadrupole_coupling_size_MHz": 9.93, "highest_NQR_line_MHz": 2.98}, "Al2": {"Vzz_1e21_V_per_m2": -2.97, "asymmetry": 0.05, "Vzz_axis": "at 89° to its shortest bond (to Al)", "isotope": "27Al", "quadrupole_coupling_size_MHz": 10.5, "highest_NQR_line_MHz": 3.16}, "N1": {"Vzz_1e21_V_per_m2": 0.7, "asymmetry": 0.13, "isotope": "14N", "quadrupole_coupling_size_MHz": 0.346, "highest_NQR_line_MHz": 0.271}, "N2": {"Vzz_1e21_V_per_m2": -0.54, "asymmetry": 0.25, "isotope": "14N", "quadrupole_coupling_size_MHz": 0.269, "highest_NQR_line_MHz": 0.219}}}, "ground_state": {"method": "r²SCAN", "program": "dft", "energy_above_hull_meV_per_atom": 0, "magnetic_order": "none"}, "notes_on_the_results": {"notes": ["By Löwdin's projections, Al1's p orbital along the axis of Vzz holds 1.05 electrons, and the two across it 0.77 each on average; Al2's p orbital along the axis of Vzz holds 1.06 electrons, and the two across it 0.77 each on average. These counts move charge from anions to cations, so they compare only between sites with like neighbours, and to about 0.03 electron. In our tests such counts followed large changes of a gradient, but not always those of about 10%.", "At Y, Ti1, Ti2, N1 and N2, a coarser mesh of k-points may change the gradient by up to a quarter, or by 0.04 × 10²¹ V/m² where it is small."]}, "run_times": {"this_property": ["r²SCAN single point with electric field gradients, 2 runs (24 atoms): 18 s (243 k-points) and 35 s (576 k-points) on 16 vCPUs (AMD EPYC).", "r²SCAN single point (24 atoms, 243 k-points): 31 s on 16 vCPUs (AMD EPYC).", "Together these used 22 vCPU-minutes."]}}